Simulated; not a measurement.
{"formula": "Ag3AuTe2", "space_group": "Ibam", "property": "plasma frequency and Fermi velocity", "method": {"name": "r²SCAN+rVV10", "program": "The DFT code and BoltzTraP2 26.3.1", "known_error": "In our tests on 28 metals, its plasma frequencies missed the measured ones by 13% in the median and were mostly too high, most of all in the magnets Fe and FeSn, at 1.7 and 2.6 times the measured."}, "notes": ["BoltzTraP2 interpolated the bands from 2197 irreducible k-points. The sums over the Fermi surface are at 300 K, without spin–orbit coupling. The plasma frequency is Drude's, unscreened. All electrons are taken to have one mean free path λ, which isn't calculated. Correlations that make electrons heavier are left out.", "The remaining notes are on the crystal's structure and ground state.", "r²SCAN+rVV10 puts Cu's and Ag's filled d levels too high, so such a compound's gap is typically 0.6 to 1.1 eV too narrow, and can close."], "caution": "Some of these results are doubtful; see the notes after them.", "structure": {"cell": {"a": 7.48, "b": 10.156, "c": 7.737}, "sites": [["Ag", "4a", 0, 0, 0.25], ["Ag", "8g", 0, 0.2902, 0.25], ["Au", "4d", 0.5, 0, 0], ["Te", "8j", 0.2081, 0.1431, 0]], "relaxed_in": "r²SCAN+rVV10", "starting_structure": "a calculated one from the Alexandria database"}, "values": {"plasma_frequency_eV": 0.85, "rms_fermi_velocity_1e5_m_per_s": 2.75, "resistivity_times_mean_free_path_1e-16_ohm_m2": 249, "lowest_plasma_frequency_eV": 0.74, "highest_plasma_frequency_eV": 0.93, "resistivity_times_mean_free_path_along_best_axis_1e-16_ohm_m2": 213, "resistivity_times_mean_free_path_along_worst_axis_1e-16_ohm_m2": 291}, "ground_state": {"method": "r²SCAN+rVV10", "program": "dft", "energy_above_hull_meV_per_atom": 85, "magnetic_order": "none"}, "notes_on_the_results": {"notes": ["The plasma frequency is 0.93 eV along a, 0.85 along c and 0.74 along b, with a root mean square of 0.85. On their own k-mesh, these sums have 0.089 states per eV and atom at the Fermi level.", "The resistivity times λ is 213 × 10⁻¹⁶ Ω m² along a, 254 along c and 291 along b, with a harmonic mean of 249.", "In this method it has few carriers, whose number rests on a slight overlap of the bands, so these figures are only rough.", "The remaining notes are on the crystal's structure and ground state.", "Another structure of this formula, a measured one (COD 1509890) in space group I4_132, lies 82 meV per atom below the crystal.", "Spin–orbit coupling takes the ground state's density of states at the Fermi level from 0.10 to 0.04 per eV per atom."]}, "run_times": {"this_property": ["r²SCAN+rVV10 single point with band energies, 11 runs (12 atoms, 144 k-points): from 12 s (bands at 125 k-points) to 2.6 min (bands at 733 k-points) on 16 vCPUs, summing to 8.1 min.", "BoltzTraP2, band interpolation and Boltzmann transport, 5 runs (12 atoms, 4 bands): from 3 s (54 irreducible k-points) to 26 s (2,197 irreducible k-points) on 4 vCPUs (AMD EPYC), summing to 41 s.", "Together these used 2.2 vCPU-hours."]}}